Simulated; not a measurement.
{"subject": "2H-MoSe₂ with O on 2.08% of the Se sites (6.7×10²⁰ cm⁻³)", "series": ["Dopants on 2.08% of the Se sites of 2H-MoSe₂ (6.7×10²⁰ cm⁻³)", "O on Se in 2H-MoSe₂"], "host": {"name": "2H-MoSe₂", "space_group": "P6_3/mmc", "conventional_vectors_ang": {"a": [3.305, 0.0, 0.0], "b": [-1.653, 2.863, 0.0], "c": [0.0, 0.0, 13.093]}, "about": "Its lattice was relaxed beforehand in our DFT code, with r²SCAN+rVV10. It's the bulk layered crystal, and not a monolayer. Where the cell has several layers, only one holds a dopant.", "conduction_edge_at": "0.54 of the way from Γ to K", "valence_edge_at": "Γ"}, "cell": {"about": "One neutral dopant in a periodic cell with the undoped lattice, so the dopants form an ordered array, all of them substitutional, with no pairs, clusters or compensating defects. It doesn't show whether so much can be dissolved, or how much of it would be active in a real sample. In particular, one neutral dopant can't form a negative DX centre by taking another's electron.", "formula": "Mo24Se47O", "nearest_dopants_apart_ang": 11.4, "vectors_ang": [[9.916, -5.725, 0.0], [0.0, -11.45, 0.0], [0.0, 0.0, -13.093]]}, "structure": {"method": "r²SCAN+rVV10 in VASP 6.6.1 (our patched build), on a k-mesh of 3×3×3, through Γ, with our own optimiser. PBEsol first relaxed 6 starts with no symmetry in a cell of 72 atoms: the dopant on its site, with its neighbours moved out or in, with a bond broken in either of two ways, and shaken. r²SCAN+rVV10 then relaxed the lowest few there, each with the symmetry that it nearly had, and the best once more with no symmetry and a bond stretched. A form with less symmetry is taken only if it's lower by about 0.03 eV. In r²SCAN+rVV10, a dopant whose valence differs from the replaced atom's began with a moment, and unless one is given lost it, or was lower without it. A hybrid's own relaxation, which wasn't run, might trap a carrier that this leaves free.", "site": "Se site, beside 3 Mo", "point_group": "3m", "keeps_the_site's_symmetry": true, "dopant's_move_ang": 0.68, "bonds_ang": ["Mo 2.066", "Mo 2.066", "Mo 2.066"], "the_replaced_atom's_bonds_ang": ["Mo 2.530", "Mo 2.530", "Mo 2.530"], "atoms_near_the_dopant_ang": ["O 0.000 0.000 0.000", "Mo 1.550 -0.895 1.032", "Mo -1.550 -0.895 1.032", "Mo 0.000 1.790 1.032", "Se 0.000 0.000 2.831", "Se 1.621 -2.790 -0.669", "Se 1.606 2.799 -0.669", "Se 3.227 -0.009 -0.669", "Se -3.227 -0.009 -0.669", "Se -1.621 -2.790 -0.669", "Se -1.606 2.799 -0.669", "Mo 3.292 1.900 0.981", "Mo -3.292 1.900 0.981", "Mo 0.000 -3.801 0.981"]}, "lattice_strain": {"method": "r²SCAN+rVV10 in VASP 6.6.1 (our patched build): the doped cell's stress, less the undoped cell's and corrected for the plane waves' cutoff and the forces left on its atoms, over the host's stiffness. This is the strain that would free the cell, to first order, averaged over the dopant's orientations. It includes the free carriers' own effect. The bands below are at the undoped lattice, and the gap's further change is the undoped host's under this strain, in r²SCAN+rVV10.", "known_error": "Against measured lattices, for 17 dopants in Si, Ge, diamond, GaAs, GaSb and two oxides, the median error in the strain over the dopants' density was 0.25 Å³, or 9%, with every sign right, which passed our check. In those oxides, Nb's in SrTiO₃ was 1% too large, and Sn's in In₂O₃ 37% too small. It has no layered host.", "mean_linear_strain_percent": -0.196, "by_axis_percent": {"across c": -0.385, "along c": 0.181}, "linear_strain_over_the_dopants'_density_ang3": -2.92, "gap's_further_change_eV": 0.015}, "bands": {"method": "Each method is a self-consistent run in VASP 6.6.1 (our patched build) on the structure above, with a Gaussian smearing of 0.08 eV and no spin–orbit coupling. Our own script unfolds its orbitals by projecting them on the host's Bloch states. A doped cell's band edge is where most of the weight of the host's edge state has gone, so the dopant's own states may lie in the gap beyond it. Where the dopant splits degenerate states, an edge or valley is the mean of those that fold onto one k-point of the cell. Changes are from the same cell with no dopant, and an edge's own shift is against the mean potential at the cores of the host's atoms beyond the dopant's neighbours. A share on an atom is that of the weight within all the atoms' spheres. Carriers count as free where over half of their orbital (or 35%, if that gives a whole number of them) lies on the host's few states nearest the edge, or nearly all on its nearest dozen, and the edge itself holds some. Two filled orbitals that share one such state evenly count as one. The plane waves reach 430 eV, with the PAW files Mo_sv, O_GW and Se_GW.", "known_error": "For 11 isovalent dopants in tetrahedral hosts and In₂O₃, HSE06's change of gap, with the lattice free, always had the measured sign, and a median error of 0.02 eV, or 18% (15 to 34% in the meta-GGAs). It missed our check on the differences between one host's dopants. In our tests on F in ZnO and Al in Si, a cutoff of 620 eV with finer grids moved the meta-GGAs' change of gap, Fermi level and mass by at most 1%. For Al in 54 atoms of Si, a finer k-mesh moved HSE06's by 3%, 1% and under 1%. The array's shape matters. For 147 dopants in two shapes of cell, scaled to one concentration, r²SCAN's change of gap differed by a median of 0.012 eV (28% of it), and for one in ten by over 0.04 eV, or more than its own size.", "HSE06, a screened hybrid": {"k_mesh": "2×2×2, shifted off Γ", "spin": "It was run without spin.", "outcome": "It gives no free carriers.", "undoped_gap_eV": 1.387, "gap_change_eV": -0.001, "conduction_edge": {"shift_eV": 0.035, "weight_kept_percent": 90, "on_the_dopant_percent": 0.2, "split_between": [{"shift_eV": 0.014, "weight_percent": 61}, {"shift_eV": 0.087, "weight_percent": 36}]}, "valence_edge": {"shift_eV": 0.036, "weight_kept_percent": 96, "on_the_dopant_percent": 1.2}, "gap_between_the_cell's_filled_and_empty_bands_at_the_k_points_run_eV": 1.365, "next_valleys": [{"band": "conduction", "at": "0.25 of the way from K to H", "from_the_edge_when_undoped_eV": 0.171, "change_eV": -0.079}, {"band": "valence", "at": "K", "from_the_edge_when_undoped_eV": 0.272, "change_eV": 0.061}], "conduction_band_at_the_level_that_one_electron_for_each_dopant_would_reach": {"slope_over_the_undoped_band's": 0.92, "with_only_the_seven_nearest_put_down_to_the_array": 0.93, "with_the_array's_own_slowing": 0.87, "weight_kept_percent": 85, "on_the_dopant_percent": 0.5, "mostly_in_its_shell": "p", "on_the_replaced_atom_when_undoped_percent": 0.5}}, "r²SCAN, a meta-GGA": {"k_mesh": "5×5×5, through Γ", "spin": "It was run without spin.", "outcome": "It gives no free carriers.", "undoped_gap_eV": 0.998, "gap_change_eV": -0.011, "conduction_edge": {"shift_eV": 0.026, "weight_kept_percent": 86, "on_the_dopant_percent": 0.2}, "valence_edge": {"shift_eV": 0.037, "weight_kept_percent": 96, "on_the_dopant_percent": 1.3}, "gap_between_the_cell's_filled_and_empty_bands_at_the_k_points_run_eV": 0.975, "next_valleys": [{"band": "conduction", "at": "0.25 of the way from K to H", "from_the_edge_when_undoped_eV": 0.179, "change_eV": -0.047}, {"band": "valence", "at": "K", "from_the_edge_when_undoped_eV": 0.322, "change_eV": 0.062}], "conduction_band_at_the_level_that_one_electron_for_each_dopant_would_reach": {"slope_over_the_undoped_band's": 0.92, "with_only_the_seven_nearest_put_down_to_the_array": 0.93, "with_the_array's_own_slowing": 0.87, "weight_kept_percent": 88, "on_the_dopant_percent": 0.6, "mostly_in_its_shell": "p", "on_the_replaced_atom_when_undoped_percent": 0.5}}, "TASK, a meta-GGA made for band gaps": {"k_mesh": "5×5×5, through Γ", "spin": "It was run without spin.", "outcome": "It gives no free carriers.", "undoped_gap_eV": 1.223, "gap_change_eV": -0.003, "conduction_edge": {"shift_eV": 0.037, "weight_kept_percent": 87, "on_the_dopant_percent": 0.4, "split_between": [{"shift_eV": 0.031, "weight_percent": 81}, {"shift_eV": 0.13, "weight_percent": 9}]}, "valence_edge": {"shift_eV": 0.04, "weight_kept_percent": 96, "on_the_dopant_percent": 1.3}, "gap_between_the_cell's_filled_and_empty_bands_at_the_k_points_run_eV": 1.098, "next_valleys": [{"band": "conduction", "at": "0.25 of the way from K to H", "from_the_edge_when_undoped_eV": 0.033, "change_eV": -0.085}, {"band": "valence", "at": "K", "from_the_edge_when_undoped_eV": 0.329, "change_eV": 0.065}], "conduction_band_at_the_level_that_one_electron_for_each_dopant_would_reach": {"slope_over_the_undoped_band's": 1.0, "with_only_the_seven_nearest_put_down_to_the_array": 0.99, "with_the_array's_own_slowing": 0.89, "weight_kept_percent": 78, "on_the_dopant_percent": 0.7, "mostly_in_its_shell": "p", "on_the_replaced_atom_when_undoped_percent": 0.5}, "notes": ["The cell's own gap is narrower than that between these edges, since other states lie between them."]}, "LAK, a meta-GGA made for gaps and bonding": {"k_mesh": "5×5×5, through Γ", "spin": "It was run without spin.", "outcome": "It gives no free carriers.", "undoped_gap_eV": 1.063, "gap_change_eV": -0.009, "conduction_edge": {"shift_eV": 0.029, "weight_kept_percent": 90, "on_the_dopant_percent": 0.2}, "valence_edge": {"shift_eV": 0.037, "weight_kept_percent": 96, "on_the_dopant_percent": 1.3}, "gap_between_the_cell's_filled_and_empty_bands_at_the_k_points_run_eV": 1.04, "next_valleys": [{"band": "conduction", "at": "0.25 of the way from K to H", "from_the_edge_when_undoped_eV": 0.172, "change_eV": -0.046}, {"band": "valence", "at": "K", "from_the_edge_when_undoped_eV": 0.313, "change_eV": 0.062}], "conduction_band_at_the_level_that_one_electron_for_each_dopant_would_reach": {"slope_over_the_undoped_band's": 0.92, "with_only_the_seven_nearest_put_down_to_the_array": 0.92, "with_the_array's_own_slowing": 0.87, "weight_kept_percent": 87, "on_the_dopant_percent": 0.6, "mostly_in_its_shell": "p", "on_the_replaced_atom_when_undoped_percent": 0.5}}, "agreement": "The methods agree on the number of free carriers. At the undoped lattice the gap changes by no more than 0.01 eV in HSE06, TASK and LAK, and narrows in r²SCAN."}, "run_times": ["PBEsol relaxation of a doped cell in VASP, 6 runs (72 atoms): 594 to 1,264 s each on 16 vCPUs (AMD EPYC).", "r²SCAN+rVV10 relaxation of a doped cell in VASP, 2 runs (72 atoms): 1,096 to 2,421 s each on 32 vCPUs (AMD EPYC).", "r²SCAN+rVV10 stress of the doped cell in VASP (72 atoms): 3,416 s on 32 vCPUs (AMD EPYC).", "r²SCAN+rVV10 stress of the undoped cell in VASP (72 atoms): 2,411 s on 32 vCPUs (AMD EPYC).", "r²SCAN bands of the doped cell in VASP (72 atoms): 2,128 s on 32 vCPUs (AMD EPYC).", "r²SCAN bands of the undoped cell in VASP (72 atoms): 925 s on 32 vCPUs (AMD EPYC).", "TASK bands of the doped cell in VASP (72 atoms): 1,506 s on 32 vCPUs (AMD EPYC).", "TASK bands of the undoped cell in VASP (72 atoms): 1,106 s on 32 vCPUs (Intel Xeon).", "LAK bands of the doped cell in VASP (72 atoms): 1,774 s on 32 vCPUs (AMD EPYC).", "LAK bands of the undoped cell in VASP (72 atoms): 1,981 s on 32 vCPUs (AMD EPYC).", "HSE06 bands of the doped cell in VASP (72 atoms): 6,078 s on 32 vCPUs (Intel Xeon).", "HSE06 bands of the undoped cell in VASP (72 atoms): 6,139 s on 32 vCPUs (AMD EPYC)."]}